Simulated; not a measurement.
{"material": "amorphous SiO₂/largely crystalline HfO₂ with an oxide layer of 50% Ge and 50% Sr", "family": "dipole layers between amorphous silica and largely crystalline hafnia", "design": {"dopant": "Ge", "codopant": "Sr", "share": 50}, "added_cations_1e14_per_cm2": {"Ge": 3.63, "Sr": 3.63}, "method": "Learned potentials made this structure. NEP89 quenched the two films, and PET-MAD relaxed them, and then, with every mass set to 25 u, melted the middle of the stack at 5000 K, held it at 3200 K for 4.5 ps, cooled it to 1400 K in 9 ps and then to 100 K, and relaxed it. r²SCAN at 500 eV (PAW, Γ point, dipole correction) then relaxed it for up to 12 steps, towards 0.12 eV/Å. Atoms tagged 0 stayed where the potentials put them, and those tagged 2 moved as one body. The undoped stacks' and crystalline oxides' values were calculated beforehand in the DFT code, with the same PAW files. A threshold shift is the vacuum step of a blank, which is the same stack with a layer of HfO₂, less this stack's.", "check_against_measurements": "This method missed its check: for six elements, differences between mean shifts were 0.32 V off, where 0.25 was allowed and predicting no change gives 0.44. That supports a large change's direction, and not its size. The other quantities are unchecked. No measured shift was compared for Ge. Measured with Sr alone, in other stacks: the most negative of five caps of unknown dose (Kirsch et al., Applied Physics Letters, 2008), whose shifts were 0.25 to 0.6 V in size (Sivasubramani et al., VLSI Symposium 2007).", "limits": "There is no silicon channel, gate metal or fixed charge, and the layer was put at the interface by hand. The potentials have no explicit long-range electrostatics. PET-MAD's energies favour large dipoles more than r²SCAN's do, so it probably exaggerates differences between layers. The slab's free faces can set its gap. The melt's height is fixed by an assumed volume for each oxide, which the added thickness mostly repeats.", "note": "This is one small glass. Its step scatters from glass to glass by 0.6 to 1.2 V, depending on the layer, so only the mean of many is a prediction. A state's shares are as the DFT code divides it among the atoms, and another division would give other shares.", "zero_of_the_shifts": "The blank only adds HfO₂ to HfO₂, which should shift nothing, yet its vacuum step lies 0.26 ± 0.05 V from that of the stack with no layer, for an unknown cause. So the zero of these shifts is unsure by about that much, and those from the blank were mostly more negative than the measured ones.", "threshold_shift_of_all_cells_V": {"mean": -0.64, "standard_error": 0.074, "cells": 128, "mean_from_the_stack_with_no_layer": -0.375}, "r2SCAN": {"vacuum_step_hafnia_less_silica_eV": -0.854, "slab_gap_eV": 4.15, "highest_filled_state_shares": {"O": 0.95, "Si": 0.0, "Hf": 0.01, "Ge": 0.03, "Sr": 0.02}, "lowest_empty_state_shares": {"O": 0.53, "Si": 0.03, "Hf": 0.32, "Ge": 0.08, "Sr": 0.04}, "threshold_shift_V": -0.436, "largest_force_left_eV_per_angstrom": 0.095, "dopants": {"Ge": {"effective_coordination_number": 4.16, "oxygen_bond_angstrom": 1.783, "share_of_its_oxygens_on_Si": 0.19, "share_of_its_oxygens_on_Hf": 0.62}, "Sr": {"effective_coordination_number": 5.32, "oxygen_bond_angstrom": 2.559, "share_of_its_oxygens_on_Si": 0.33, "share_of_its_oxygens_on_Hf": 0.57}}, "Si_O_Si_bridges": 46, "oxygens_on_one_Si": 5, "O_O_bonds": 0}, "structure_from_the_learned_potentials": {"cell_angstrom": [10.5, 10.5, 29.0], "elements": "O Si O Si O O O Si Si Si Si O O O O O O O Si O O O O O O O O Si Si O O O Si Si Si Si O O O O O Si O Si Si O O Si O O O Si Si Si O O Si O O O O O O O O O O Si Si O O Si O O O Hf Hf O O O O Hf Hf O O Hf O O O Hf Hf O Hf O O O O O O Hf Hf Hf O Hf Hf O O O O O O O O O Hf Hf Hf O O O O Hf Hf O O O Hf O O Hf O Hf Hf O Hf O O O O Hf O O O O O O O Ge O Ge O Sr O O O Sr Ge O O O Sr O Ge Sr", "tags": "00011100100010000111001100100010110000110000111000011111110011111011111012211122112222122111112111222211121111111112222122222211112121212212222211111111111111111111", "positions_angstrom": [[5.39, 8.342, 5.73], [2.246, 3.444, 5.814], [2.34, 6.485, 7.798], [2.385, 8.672, 11.521], [9.146, 5.108, 10.648], [6.393, 9.268, 12.514], [1.194, 2.421, 5.096], [0.856, 8.887, 6.312], [7.775, 4.472, 9.976], [4.861, 2.137, 6.428], [2.404, 6.354, 6.169], [0.125, 1.775, 7.421], [9.278, 9.912, 10.59], [1.341, 10.381, 5.875], [5.27, 7.155, 8.046], [6.27, 3.005, 6.44], [5.158, 4.375, 8.289], [3.046, 3.666, 9.914], [1.456, 1.242, 11.163], [5.561, 6.787, 12.553], [3.773, 2.955, 5.521], [7.704, 4.504, 8.324], [8.206, 0.642, 12.886], [4.235, 4.724, 11.78], [3.962, 6.274, 5.8], [1.108, 8.76, 7.91], [2.46, 8.026, 10.038], [6.443, 4.4, 7.293], [5.823, 9.786, 6.344], [7.312, 9.922, 5.755], [7.105, 0.545, 9.887], [1.628, 7.661, 5.574], [5.758, 5.2, 12.09], [6.607, 1.842, 10.703], [0.986, 2.712, 8.401], [5.941, 8.342, 8.901], [6.418, 5.698, 6.301], [5.719, 9.681, 7.972], [9.855, 9.26, 13.068], [1.464, 7.699, 12.442], [4.353, 1.982, 7.98], [0.433, 1.247, 5.918], [5.031, 0.62, 5.87], [8.786, 10.09, 6.308], [9.465, 10.474, 12.116], [5.224, 8.342, 10.327], [3.781, 8.639, 12.356], [1.553, 7.498, 8.812], [9.752, 8.802, 6.044], [9.444, 0.815, 5.456], [1.853, 4.984, 5.479], [2.732, 4.015, 11.651], [0.197, 5.13, 10.094], [5.3, 8.247, 11.929], [1.976, 10.223, 11.357], [2.34, 2.332, 12.003], [6.62, 0.269, 13.092], [5.371, 2.628, 10.144], [0.121, 3.906, 9.049], [8.699, 10.322, 7.923], [7.534, 8.432, 9.249], [6.562, 5.298, 10.638], [6.618, 4.423, 13.171], [0.359, 6.599, 9.437], [1.348, 1.653, 9.612], [2.088, 3.343, 7.413], [1.266, 4.805, 11.256], [8.182, 9.934, 9.393], [4.346, 3.211, 9.077], [7.832, 2.953, 10.656], [0.019, 1.224, 11.971], [5.295, 6.881, 6.444], [8.673, 9.574, 18.746], [7.858, 0.61, 23.9], [7.53, 9.36, 22.086], [9.622, 2.132, 16.52], [7.23, 0.518, 17.922], [2.594, 6.167, 16.824], [10.299, 0.614, 23.849], [5.002, 9.366, 21.89], [1.036, 7.596, 20.216], [7.343, 4.254, 18.416], [1.168, 4.109, 22.375], [2.607, 4.108, 23.902], [5.048, 7.614, 23.848], [9.004, 5.86, 23.475], [0.582, 2.945, 17.884], [7.858, 4.109, 23.904], [2.281, 2.359, 22.087], [10.285, 2.492, 19.737], [4.892, 5.923, 19.667], [9.09, 8.424, 16.231], [2.153, 4.274, 17.878], [0.618, 0.632, 20.197], [2.608, 0.608, 23.901], [0.514, 5.846, 18.194], [8.372, 3.901, 16.732], [5.707, 5.345, 17.965], [7.53, 2.361, 22.088], [3.753, 5.859, 23.476], [3.754, 9.358, 23.475], [6.418, 4.111, 22.376], [2.478, 4.284, 13.36], [9.915, 5.84, 19.847], [10.384, 9.294, 19.755], [2.28, 9.36, 22.087], [6.277, 7.528, 20.235], [2.995, 5.541, 19.333], [6.381, 9.044, 18.27], [5.21, 0.568, 17.045], [5.994, 1.394, 12.122], [0.877, 4.159, 20.269], [2.676, 3.667, 16.023], [4.05, 8.853, 15.437], [4.892, 2.197, 19.739], [1.167, 0.61, 22.376], [9.004, 2.36, 23.477], [10.299, 4.115, 23.845], [10.253, 2.367, 21.891], [1.018, 8.259, 15.078], [7.859, 7.609, 23.901], [1.168, 7.61, 22.373], [9.003, 9.359, 23.476], [2.608, 7.608, 23.899], [10.252, 9.369, 21.889], [10.252, 5.868, 21.89], [4.946, 9.493, 19.764], [8.182, 6.338, 18.406], [0.891, 8.868, 17.912], [2.026, 2.714, 14.465], [2.28, 5.858, 22.087], [2.156, 7.255, 18.384], [6.418, 7.61, 22.375], [3.884, 7.888, 19.192], [6.417, 0.609, 22.375], [0.281, 0.467, 16.159], [7.531, 5.859, 22.089], [10.299, 7.615, 23.846], [3.437, 1.284, 14.93], [3.753, 2.359, 23.477], [5.003, 2.365, 21.893], [5.048, 4.114, 23.848], [5.049, 0.611, 23.847], [5.002, 5.868, 21.891], [0.045, 2.932, 14.82], [6.358, 2.455, 18.286], [9.822, 6.307, 13.784], [0.116, 7.804, 13.596], [3.652, 3.107, 18.512], [4.537, 10.461, 15.515], [5.95, 4.156, 20.253], [3.19, 6.877, 14.566], [7.999, 1.044, 16.224], [5.972, 0.431, 14.525], [6.333, 0.575, 20.154], [9.001, 4.038, 13.056], [7.672, 7.982, 19.038], [3.768, 0.523, 19.756], [9.011, 7.7, 20.254], [8.907, 1.683, 18.54], [9.48, 6.101, 16.231], [8.835, 4.119, 19.808], [0.067, 9.263, 16.295], [5.047, 2.922, 16.207]]}, "structure_after_r2SCAN": {"cell_angstrom": [10.5, 10.5, 29.0], "elements": "O Si O Si O O O Si Si Si Si O O O O O O O Si O O O O O O O O Si Si O O O Si Si Si Si O O O O O Si O Si Si O O Si O O O Si Si Si O O Si O O O O O O O O O O Si Si O O Si O O O Hf Hf O O O O Hf Hf O O Hf O O O Hf Hf O Hf O O O O O O Hf Hf Hf O Hf Hf O O O O O O O O O Hf Hf Hf O O O O Hf Hf O O O Hf O O Hf O Hf Hf O Hf O O O O Hf O O O O O O O Ge O Ge O Sr O O O Sr Ge O O O Sr O Ge Sr", "tags": "00011100100010000111001100100010110000110000111000011111110011111011111012211122112222122111112111222211121111111112222122222211112121212212222211111111111111111111", "positions_angstrom": [[5.39, 8.342, 5.73], [2.246, 3.444, 5.814], [2.34, 6.485, 7.798], [2.503, 8.775, 11.404], [9.16, 5.092, 10.642], [6.559, 9.266, 12.35], [1.194, 2.421, 5.096], [0.856, 8.887, 6.312], [7.785, 4.472, 9.982], [4.861, 2.137, 6.428], [2.404, 6.354, 6.169], [0.125, 1.775, 7.421], [9.263, 9.983, 10.554], [1.341, 10.381, 5.875], [5.27, 7.155, 8.046], [6.27, 3.005, 6.44], [5.158, 4.375, 8.289], [3.014, 3.678, 9.844], [1.501, 1.317, 11.119], [5.56, 6.864, 12.571], [3.773, 2.955, 5.521], [7.704, 4.504, 8.324], [8.267, 0.63, 12.896], [4.214, 4.967, 11.476], [3.962, 6.274, 5.8], [1.108, 8.76, 7.91], [2.545, 8.11, 9.934], [6.443, 4.4, 7.293], [5.823, 9.786, 6.344], [7.312, 9.922, 5.755], [7.046, 0.573, 9.887], [1.628, 7.661, 5.574], [5.684, 5.276, 12.046], [6.556, 1.843, 10.759], [0.986, 2.712, 8.401], [5.941, 8.342, 8.901], [6.418, 5.698, 6.301], [5.719, 9.681, 7.972], [10.186, 9.496, 12.94], [1.631, 7.708, 12.259], [4.353, 1.982, 7.98], [0.433, 1.247, 5.918], [5.031, 0.62, 5.87], [8.786, 10.09, 6.308], [9.525, 10.611, 12.035], [5.201, 8.302, 10.297], [3.882, 8.812, 12.305], [1.553, 7.498, 8.812], [9.752, 8.802, 6.044], [9.444, 0.815, 5.456], [1.853, 4.984, 5.479], [2.783, 4.092, 11.554], [0.208, 5.129, 10.098], [5.376, 8.308, 11.877], [2.027, 10.3, 11.312], [2.409, 2.386, 11.947], [6.705, 0.196, 13.121], [5.281, 2.603, 10.224], [0.121, 3.906, 9.049], [8.699, 10.322, 7.923], [7.523, 8.458, 9.269], [6.644, 5.353, 10.701], [6.336, 4.438, 13.235], [0.373, 6.616, 9.469], [1.416, 1.646, 9.554], [2.088, 3.343, 7.413], [1.289, 4.832, 11.241], [8.145, 9.976, 9.39], [4.343, 3.207, 9.074], [7.767, 2.966, 10.671], [0.025, 1.377, 11.824], [5.295, 6.881, 6.444], [9.114, 10.093, 18.374], [8.377, 1.097, 23.393], [8.049, 9.847, 21.58], [9.886, 2.58, 16.121], [7.632, 0.926, 17.535], [3.081, 6.38, 16.394], [10.818, 1.102, 23.342], [5.52, 9.853, 21.383], [1.574, 8.114, 19.677], [7.713, 4.691, 17.972], [1.686, 4.596, 21.868], [3.126, 4.595, 23.395], [5.567, 8.101, 23.342], [9.523, 6.347, 22.968], [0.889, 3.389, 17.404], [8.377, 4.596, 23.397], [2.8, 2.846, 21.58], [10.688, 2.955, 19.257], [5.328, 6.442, 19.191], [9.342, 8.947, 15.894], [2.513, 4.731, 17.567], [1.08, 1.123, 19.684], [3.127, 1.096, 23.394], [0.968, 6.396, 17.69], [8.699, 4.347, 16.199], [6.148, 5.848, 17.498], [8.049, 2.848, 21.581], [4.271, 6.346, 22.969], [4.272, 9.845, 22.968], [6.936, 4.598, 21.87], [2.753, 4.344, 13.234], [10.396, 6.328, 19.352], [10.882, 9.765, 19.279], [2.799, 9.847, 21.58], [6.759, 8.037, 19.752], [3.439, 6.124, 18.852], [6.885, 9.435, 17.729], [5.387, 0.785, 17.081], [6.032, 1.375, 12.224], [1.386, 4.608, 19.7], [2.964, 3.819, 15.77], [3.807, 9.048, 15.92], [5.311, 2.651, 19.28], [1.686, 1.097, 21.869], [9.523, 2.847, 22.97], [10.818, 4.602, 23.339], [10.772, 2.854, 21.384], [1.203, 8.344, 14.832], [8.378, 8.097, 23.394], [1.687, 8.097, 21.866], [9.522, 9.846, 22.969], [3.127, 8.095, 23.392], [10.771, 9.856, 21.383], [10.77, 6.356, 21.383], [5.382, 10.007, 19.22], [8.618, 6.766, 18.007], [1.265, 9.368, 17.408], [2.208, 2.787, 14.349], [2.799, 6.345, 21.58], [2.715, 7.817, 17.712], [6.936, 8.097, 21.868], [4.368, 8.381, 18.708], [6.936, 1.096, 21.868], [0.627, 0.896, 15.539], [8.049, 6.346, 21.582], [10.818, 8.102, 23.339], [3.702, 1.376, 14.83], [4.272, 2.846, 22.97], [5.522, 2.852, 21.386], [5.567, 4.601, 23.341], [5.568, 1.098, 23.34], [5.52, 6.355, 21.385], [0.261, 3.319, 14.439], [6.708, 2.911, 17.744], [9.805, 6.558, 13.474], [0.276, 7.945, 13.351], [4.037, 3.62, 18.204], [4.589, 10.571, 15.654], [6.448, 4.633, 19.754], [3.418, 7.023, 14.25], [8.218, 1.548, 15.767], [6.036, 0.022, 14.55], [6.814, 1.046, 19.624], [8.891, 4.304, 13.153], [8.154, 8.454, 18.574], [4.196, 1.014, 19.517], [9.518, 8.167, 19.768], [9.246, 2.141, 18.107], [9.809, 6.577, 15.917], [9.305, 4.596, 19.3], [0.373, 9.693, 15.859], [5.359, 3.271, 15.687]]}, "run_times": ["melt and quench of 2 cells with the learned potential PET-MAD, 64 runs (164 atoms): 3,518 to 6,139 s each on 4 vCPUs (AMD EPYC).", "r²SCAN relaxation, 128 runs (164 atoms): 112 to 991 s each on 16 vCPUs (AMD EPYC, Intel Xeon).", "HSE06 single point, 4 runs (164 atoms): 433 to 729 s each on 16 vCPUs (AMD EPYC, Intel Xeon)."]}